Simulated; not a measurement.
{"formula": "Y3NiPd2", "space_group": "P4/mmm", "property": "plasma frequency and Fermi velocity", "method": {"name": "r²SCAN", "program": "The DFT code and BoltzTraP2 26.3.1", "known_error": "In our tests on 28 metals, its plasma frequencies missed the measured ones by 13% in the median and were mostly too high, most of all in the magnets Fe and FeSn, at 1.7 and 2.6 times the measured."}, "notes": ["BoltzTraP2 interpolated the bands from 385 irreducible k-points. The sums over the Fermi surface are at 300 K, without spin–orbit coupling. The plasma frequency is Drude's, unscreened. All electrons are taken to have one mean free path λ, which isn't calculated. Correlations that make electrons heavier are left out."], "caution": "The crystal's structure or ground state is in some doubt; see the notes after the results.", "structure": {"cell": {"a": 3.45, "c": 10.414}, "sites": [["Y", "1a", 0, 0, 0], ["Y", "2g", 0, 0, 0.3412], ["Ni", "1d", 0.5, 0.5, 0.5], ["Pd", "2h", 0.5, 0.5, 0.1689]], "relaxed_in": "r²SCAN", "starting_structure": "a calculated one from the Alexandria database"}, "values": {"plasma_frequency_eV": 5.72, "rms_fermi_velocity_1e5_m_per_s": 6.55, "resistivity_times_mean_free_path_1e-16_ohm_m2": 10.2, "lowest_plasma_frequency_eV": 5.58, "highest_plasma_frequency_eV": 5.97, "resistivity_times_mean_free_path_along_best_axis_1e-16_ohm_m2": 10.2, "resistivity_times_mean_free_path_along_worst_axis_1e-16_ohm_m2": 10.2}, "ground_state": {"method": "r²SCAN", "program": "dft", "energy_above_hull_meV_per_atom": 46, "magnetic_order": "none"}, "notes_on_the_results": {"notes": ["The plasma frequency is 5.58 eV in the ab plane and 5.97 along c, with a root mean square of 5.72. On their own k-mesh, these sums have 0.60 states per eV and atom at the Fermi level.", "The remaining notes are on the crystal's structure and ground state.", "Another structure of this formula, one built by analogy with a form of Dy₃NiPd₂, in space group P2_1/m, lies 31 meV per atom below the crystal."]}, "run_times": {"this_property": ["r²SCAN single point with band energies, 2 runs (6 atoms, 384 k-points): 16 s (bands at 168 k-points) and 17 s (bands at 72 k-points) on 4 vCPUs (Intel Xeon).", "r²SCAN single point with band energies, 3 runs (6 atoms, 384 k-points): from 8 s to 8 s (both of those: bands at 320 k-points) on 16 vCPUs, summing to 24 s.", "BoltzTraP2, band interpolation and Boltzmann transport, 3 runs (6 atoms): from 12 s (5 bands, 72 irreducible k-points) to 18 s (6 bands, 385 irreducible k-points) on 4 vCPUs (AMD EPYC), summing to 47 s.", "Together these used 12 vCPU-minutes."]}}